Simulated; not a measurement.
{"formula": "Ba3SrN2F2", "space_group": "Cm", "property": "dielectric response", "method": {"name": "r²SCAN perturbation theory, at 0 K", "program": "dft", "known_error": "In our tests against measurements, in r²SCAN, electronic permittivities of main-group and closed-shell compounds were typically 4% too high (65 crystals), and static ones over 40 were from 6 to 130% too high, the largest worst (8, mostly measured at room temperature)."}, "notes": ["In our tests on crystals that have gaps under 1.5 eV and no Pb or Bi, the electronic permittivity was up to 40% off.", "The indices and the reflectance, at normal incidence, hold well below the gap and above the vibrations, and the polarisability is by Clausius and Mossotti's relation. A single permittivity is a mean over directions, and the single index and the reflectance follow from the mean electronic permittivity. The principal indices are listed lowest first, and the birefringence is their spread.", "Tensors have x along a and y in the plane of a and b, and a Born tensor is that of the atom at its site's listed position, with a row for each direction of the field. An element's sites are numbered in the structure's order.", "The listed frequencies are harmonic, at Γ and transverse, with each degenerate set given once. Stability away from Γ wasn't calculated.", "The static permittivity is for a cell that keeps its shape, so it leaves out any part from a piezoelectric strain.", "The remaining notes are on the crystal's structure and ground state.", "The gap in r²SCAN is typically 20 to 30% too narrow, by our tests."], "caution": "Some of these results are doubtful; see the notes after them.", "values": {"static_permittivity": 45.5, "electronic_permittivity": 4.85, "ionic_permittivity": 40.6, "refractive_index": 2.2, "principal_refractive_indices": [2.052, 2.267, 2.281], "birefringence": 0.229, "reflectance_below_the_gap": 0.141, "electronic_polarisability_Å3_per_formula_unit": 23.5, "static_permittivity_tensor": [[18.3, 0, -8.7], [0, 65.6, 0], [-8.7, 0, 52.4]], "electronic_permittivity_tensor": [[4.22, 0, -0.1], [0, 5.14, 0], [-0.1, 0, 5.19]], "born_charges_e": [{"site": "Ba1", "mean": 2.53, "tensor": [[1.92, 0, -0.11], [0, 2.75, 0], [-0.18, 0, 2.93]]}, {"site": "Ba2", "mean": 2.63, "tensor": [[2.19, 0, -0.15], [0, 2.81, 0], [-0.15, 0, 2.9]]}, {"site": "Ba3", "mean": 2.56, "tensor": [[2.2, 0, -0.1], [0, 2.81, 0], [-0.13, 0, 2.66]]}, {"site": "Sr", "mean": 2.31, "tensor": [[2.08, 0, -0.09], [0, 2.47, 0], [-0.02, 0, 2.38]]}, {"site": "N1", "mean": -3.25, "tensor": [[-2.05, 0, 0.13], [0, -3.61, 0], [0.02, 0, -4.11]]}, {"site": "N2", "mean": -3.29, "tensor": [[-2.24, 0, 0.46], [0, -4.08, 0], [0.6, 0, -3.55]]}, {"site": "F1", "mean": -1.72, "tensor": [[-2.01, 0, -0.16], [0, -1.49, 0], [-0.1, 0, -1.64]]}, {"site": "F2", "mean": -1.77, "tensor": [[-2.09, 0, 0.02], [0, -1.65, 0], [-0.04, 0, -1.56]]}], "infrared_active_frequencies_cm-1": [62, 68, 71, 76, 92, 100, 101, 104, 130, 143, 143, 150, 169, 173, 179, 191, 204, 206, 226, 390, 408], "permittivity_that_each_adds": [0.13, 0.71, 1.99, 10.5, 6.51, 0.54, 2.99, 5.18, 1.23, 1.92, 2.07, 0.92, 0.08, 0.24, 0.36, 0.22, 2.25, 2.31, 0.21, 0.03, 0.2], "other_optical_frequencies_cm-1": [], "highest_polar_longitudinal_frequency_cm-1": 451}, "structure": {"cell": {"a": 13.252, "b": 3.918, "c": 6.832, "beta": 99.78}, "sites": [["Ba", "2a", 0, 0, 0], ["Ba", "2a", 0.2276, 0, 0.7363], ["Ba", "2a", 0.4973, 0, 0.4917], ["Sr", "2a", 0.7211, 0, 0.2358], ["N", "2a", 0.1115, 0, 0.3585], ["N", "2a", 0.6103, 0, 0.8665], ["F", "2a", 0.3428, 0, 0.1334], ["F", "2a", 0.8486, 0, 0.5698]], "relaxed_in": "r²SCAN", "starting_structure": "a calculated one, made by putting other elements into a structure from the Materials Project or the Crystallography Open Database and relaxing it with the learned potential PET-OMat"}, "ground_state": {"method": "r²SCAN", "program": "dft", "energy_above_hull_meV_per_atom": 3, "magnetic_order": "none"}, "notes_on_the_results": {"notes": ["The least direct gap is only 1.47 eV in r²SCAN, whose gaps are usually too narrow, so the electronic permittivity and the figures that grow with it may be too large. In our tests r²SCAN's ε∞ was 7% above measurement in GaAs, but 29% in Cu₂O, whose band edge has d states.", "Of the 40.6 that the ions add to the mean permittivity, 10.5 comes from the vibration at 76 cm⁻¹ (kinetic energy 41% F, 27% Ba and 23% Sr), 6.51 from that at 92 cm⁻¹ (60% Ba and 29% F) and 5.18 from that at 104 cm⁻¹ (60% Ba and 29% F). The lowest vibration that adds 0.1 or more is at 62 cm⁻¹ (98% Ba), and adds 0.13. The polar vibrations' mean frequency, weighted by what each adds and taken over inverse squares, is 95 cm⁻¹.", "The lowest optical vibration's kinetic energy is 98% Ba, and the highest one's 93% N."]}, "run_times": {"this_property": ["r²SCAN DFPT Γ-point phonons, permittivity and Born charges with their ground state (8 atoms, 128 k-points, further k-points of its own for the field's response): 31 s on 16 vCPUs (AMD EPYC).", "r²SCAN DFPT Γ-point phonons with their ground state (8 atoms, 600 k-points): 75 s on 16 vCPUs (AMD EPYC).", "Together these used 28 vCPU-minutes."]}}